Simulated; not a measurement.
{"guest": "C", "face": "PtSi(011)", "about": "C on the face and between the atoms under it. That bears on whether it gathers at the face of a growing film of PtSi, or is buried in it. The face was cut from the crystal with a = 5.66, b = 3.63, c = 5.97 Å, with Si outermost.", "coverage": "1 C atom in the cell, or 1.3 on each nm²", "method": "Plane-wave PAW DFT in VASP 6.6.1, with its usual datasets at 450 eV. rev-vdW-DF2 made the structures, from the proposals of the learned potential PET-MAD. RPBE, BEEF-vdW and r²SCAN+rVV10 are single points on those, with all lengths scaled to each one's own lattice. The face is an ideal one, in a small cell with no other defect, and energies are electronic unless they say otherwise. The slab is Pt32Si32, 11.3 Å thick with its lowest 20 atoms held, in a cell of 0.79 nm² by 24.9 Å. Its k-mesh is 3×3 for structures and 4×4 shifted for energies, which are extrapolated from a Gaussian smearing of 0.2 eV, and have a dipole correction. The slab's runs have no spin, and each state was tested for a magnet from one start in rev-vdW-DF2. As the clean slab relaxed, an atom moved by 0.34 Å from the ideal cut. Against rev-vdW-DF2's, lengths are +0.7% in RPBE, +0.5% in BEEF-vdW, -0.5% in r²SCAN+rVV10. A depth is measured from the surface that a ball of radius 4 Å traces as it rolls over the film's nuclei. An atom is on the face where that is negative, shallow down to 2.37 Å, and deep from there to 4.73 Å.", "search": "PET-MAD relaxed 224 starts of the atom, on the face and under it, and found 48 minima that leave the other atoms on their sites. DFT relaxed the lowest few of each zone, and also started in up to three shallow holes where PET-MAD has no minimum. A zone's state is the lowest that ended there. Any structure in which whole planes of the film had slid was set aside, even if lower, since these values are for the unfaulted film. PET-MAD then tried 96 bands between near minima, and 48 pushes of the atom. A top is the highest saddle that DFT converged on the lowest route that was found between two states, and was followed down on both sides. A route may begin at any site on the face whose depth is less than −0.8 Å, since moves along the face are taken to be easier. A lower state or route may exist, and a hop this near the face needn't have the bulk's barrier. Last, as a test, each buried state with a film atom over 0.6 Å off its clean site was shaken at random, by about 0.08 Å an atom, and relaxed again. One such shake can miss an unstable state.", "known_errors": ["Our check against measurements, mostly quoted ones, had only lone atoms in pure metals, with no halogen and only two on a lattice site. It added the interstitials' zero-point energies. For the deepest H's energy against the enthalpy of solution in the bulk, in 14 cases (H), rev-vdW-DF2 was off by a mean 0.11 eV (24% of their mean size), and by 21% in the changes between them, which met our mark. The first figure is 42% in RPBE, 52% in BEEF-vdW and 23% in r²SCAN+rVV10. For the face's state against the deepest, beside the enthalpy of segregation, in 15 cases (C, S, Si and H), rev-vdW-DF2 was off by a mean 0.29 eV (23% of their mean size), and by 56% in the changes between them, which missed our mark. The first figure is 25% in RPBE, 25% in BEEF-vdW and 30% in r²SCAN+rVV10. Those on a lattice site were off by 0.70 eV (50%) and 0.75 eV (79%), against measurements that we had marked beforehand as weak.", "For the barriers against measured ones, most of which are of diffusion in the bulk and were set beside the inner hop's, in 15 cases (C, H, N and O), rev-vdW-DF2 was off by a mean 0.24 eV (18% of their mean size), and by 34% in the changes between them, which missed our mark. The first figure is 17% in RPBE, 19% in BEEF-vdW and 19% in r²SCAN+rVV10.", "In random samples, the differences between a case's states and tops moved by a mean 0.01 eV (1% of their mean size) and at most 0.10 eV, in 174 cases, with two more k-points each way in rev-vdW-DF2. Lone atoms' formation energies then moved by a mean 0.01 eV (1% of their mean size) and at most 0.14 eV, in 171 cases. The Bader charges' grid wasn't tested.", "Our DFT code, a second code with its own datasets, differed on the energies between states and tops by a mean 0.02 eV (1% of their mean size) and at most 0.14 eV, in 122 cases, and in r²SCAN+rVV10 by a mean 0.02 eV (1% of their mean size) and at most 0.15 eV, in 122 cases. It didn't repeat the formation energies.", "On lattice sites, a larger slab moved those differences in rev-vdW-DF2 by a mean 0.11 eV (13% of their mean size) and at most 0.53 eV, in 18 cases, and the formation energies by a mean 0.09 eV (5% of their mean size) and at most 0.59 eV, in 20 cases.", "Between the atoms, a larger slab moved those differences in rev-vdW-DF2 by a mean 0.08 eV (4% of their mean size) and at most 0.37 eV, in 9 cases, and the formation energies by a mean 0.05 eV (4% of their mean size) and at most 0.20 eV, in 9 cases.", "With three times the starts, on the same potential, 1 of 119 states and 1 of 15 tops were new or over 0.05 eV lower."], "states": {"on the face": {"formation_energy_eV": {"from": "CH4 less 2 H2, in the gas", "rev-vdW-DF2": 3.36, "RPBE": 3.58, "BEEF-vdW": 3.36, "r²SCAN+rVV10": 3.5, "range": "0.22 eV, 6% of their mean size", "signs": "agree"}, "in_rev-vdW-DF2": {"depth_Å": -0.96, "height_over_the_clean_face's_outermost_atoms_Å": 0.58, "nearest_neighbours_Å": {"Si": [1.82, 1.83]}, "bader_charge_e": -1.59, "largest_move_of_a_film_atom_Å": 0.24, "strain_energy_of_the_film_without_its_guests_on_the_structures_mesh_eV": 0.35, "wavenumbers_cm-1": "250 406 806", "it_and_its_neighbours_Å": "C 0.00 0.00 0.58; Si -1.22 1.23 0.05; Si 1.05 -1.37 -0.01"}}, "shallow": {"formation_energy_eV": {"from": "CH4 less 2 H2, in the gas", "rev-vdW-DF2": 4.05, "RPBE": 4.31, "BEEF-vdW": 4.1, "r²SCAN+rVV10": 4.37, "range": "0.32 eV, 8% of their mean size", "signs": "agree"}, "energy_over_that_on_the_face_eV": {"rev-vdW-DF2": 0.69, "RPBE": 0.73, "BEEF-vdW": 0.74, "r²SCAN+rVV10": 0.87, "range": "0.18 eV, 24% of their mean size", "signs": "agree"}, "in_rev-vdW-DF2": {"depth_Å": 0.36, "height_over_the_clean_face's_outermost_atoms_Å": -1.12, "nearest_neighbours_Å": {"Si": [1.85, 1.87], "Pt": [2.04, 2.07]}, "bader_charge_e": -1.53, "largest_move_of_a_film_atom_Å": 1.38, "strain_energy_of_the_film_without_its_guests_on_the_structures_mesh_eV": 2.76, "wavenumbers_cm-1": "473 633 746", "it_and_its_neighbours_Å": "C 0.00 0.00 -1.12; Si -1.30 0.98 -2.00; Si 1.48 -0.85 -1.88; Pt -0.57 -1.45 0.19; Pt 1.07 1.70 -0.62"}}, "deep": {"formation_energy_eV": {"from": "CH4 less 2 H2, in the gas", "rev-vdW-DF2": 4.24, "RPBE": 4.56, "BEEF-vdW": 4.23, "r²SCAN+rVV10": 4.61, "range": "0.38 eV, 9% of their mean size", "signs": "agree"}, "energy_over_that_on_the_face_eV": {"rev-vdW-DF2": 0.88, "RPBE": 0.99, "BEEF-vdW": 0.87, "r²SCAN+rVV10": 1.11, "range": "0.24 eV, 25% of their mean size", "signs": "agree"}, "in_rev-vdW-DF2": {"depth_Å": 3.47, "height_over_the_clean_face's_outermost_atoms_Å": -4.66, "nearest_neighbours_Å": {"Si": [1.83, 1.84, 1.88], "Pt": [2.06]}, "bader_charge_e": -1.98, "largest_move_of_a_film_atom_Å": 0.98, "strain_energy_of_the_film_without_its_guests_on_the_structures_mesh_eV": 2.21, "wavenumbers_cm-1": "562 722 729", "it_and_its_neighbours_Å": "C 0.00 0.00 -4.66; Si 1.73 0.37 -5.14; Si -1.02 -0.28 -6.18; Si 0.07 -1.29 -3.30; Pt -0.73 1.32 -3.26"}}}, "barriers": {"rates": "By transition-state theory for one atom, at kT/h over the highest in free energy of the top and the two states, with no tunnelling or count of equivalent paths. Only that atom vibrates, harmonically and as in rev-vdW-DF2, with modes under 50 cm⁻¹ raised to that. At a top it has the two modes across its own motion.", "°C": [200, 300, 400], "from the face to the shallow state": {"route": "PET-MAD's route has 3 saddles, of which DFT tried the highest 3. DFT tried the tops of 3 routes.", "inward": {"barrier_eV": {"rev-vdW-DF2": 1.28, "RPBE": 1.29, "BEEF-vdW": 1.31, "r²SCAN+rVV10": 1.44, "range": "0.16 eV, 12% of their mean size"}, "rev-vdW-DF2_zero_point_change_to_the_top_eV": -0.01, "rev-vdW-DF2_prefactor_at_300_°C_per_s": "5.0e+12", "log10_rate_constant_per_s": {"rev-vdW-DF2": [-0.8, 1.5, 3.2], "RPBE": [-0.9, 1.5, 3.2], "BEEF-vdW": [-1.1, 1.3, 3.0], "r²SCAN+rVV10": [-2.5, 0.2, 2.1], "range": [1.7, 1.3, 1.1]}}, "outward": {"barrier_eV": {"rev-vdW-DF2": 0.59, "RPBE": 0.55, "BEEF-vdW": 0.57, "r²SCAN+rVV10": 0.56, "range": "0.04 eV, 7% of their mean size"}, "rev-vdW-DF2_zero_point_change_to_the_top_eV": -0.04, "rev-vdW-DF2_prefactor_at_300_°C_per_s": "9.1e+12", "log10_rate_constant_per_s": {"rev-vdW-DF2": [7.0, 8.1, 8.8], "RPBE": [7.4, 8.4, 9.1], "BEEF-vdW": [7.3, 8.3, 9.0], "r²SCAN+rVV10": [7.3, 8.3, 9.0], "range": [0.4, 0.3, 0.3]}}, "top_in_rev-vdW-DF2": {"depth_Å": -0.07, "height_over_the_clean_face's_outermost_atoms_Å": -0.76, "nearest_neighbours_Å": {"Si": [1.86, 2.04, 2.27], "Pt": [2.03, 2.05]}, "bader_charge_e": -1.48, "largest_move_of_a_film_atom_Å": 1.55, "strain_energy_of_the_film_without_its_guests_on_the_structures_mesh_eV": 2.36, "wavenumbers_cm-1": "514 747", "it_and_its_neighbours_Å": "C 0.00 0.00 -0.76; Si -0.97 0.93 -2.04; Pt 0.34 -1.71 0.28; Si -1.83 -0.65 -0.13; Pt 1.43 1.47 -0.85; Si 1.87 -0.96 -1.62"}, "minima_on_its_two_sides_in_rev-vdW-DF2": {"outer": {"is": "with one of the film's atoms moved by over 1.5 Å", "depth_Å": -0.5, "eV_against_the_top_on_the_structures_mesh": -0.39}, "inner": {"is": "shallow", "depth_Å": 0.37, "eV_against_the_top_on_the_structures_mesh": -0.6}}}, "from the shallow state to the deep state": {"route": "PET-MAD's route has 10 saddles, of which DFT tried the highest 4.", "inward": {"barrier_eV": {"rev-vdW-DF2": 0.93, "RPBE": 0.89, "BEEF-vdW": 0.81, "r²SCAN+rVV10": 0.99, "range": "0.18 eV, 20% of their mean size"}, "rev-vdW-DF2_zero_point_change_to_the_top_eV": -0.04, "rev-vdW-DF2_prefactor_at_300_°C_per_s": "9.2e+12", "log10_rate_constant_per_s": {"rev-vdW-DF2": [3.4, 5.1, 6.3], "RPBE": [3.8, 5.4, 6.6], "BEEF-vdW": [4.7, 6.1, 7.2], "r²SCAN+rVV10": [2.7, 4.5, 5.8], "range": [2.0, 1.6, 1.4]}}, "outward": {"barrier_eV": {"rev-vdW-DF2": 0.74, "RPBE": 0.64, "BEEF-vdW": 0.68, "r²SCAN+rVV10": 0.76, "range": "0.12 eV, 17% of their mean size"}, "rev-vdW-DF2_zero_point_change_to_the_top_eV": -0.05, "rev-vdW-DF2_prefactor_at_300_°C_per_s": "1.0e+13", "log10_rate_constant_per_s": {"rev-vdW-DF2": [5.6, 7.0, 7.9], "RPBE": [6.6, 7.8, 8.6], "BEEF-vdW": [6.2, 7.5, 8.3], "r²SCAN+rVV10": [5.4, 6.8, 7.7], "range": [1.2, 1.0, 0.9]}}, "top_in_rev-vdW-DF2": {"depth_Å": 1.77, "height_over_the_clean_face's_outermost_atoms_Å": -2.72, "nearest_neighbours_Å": {"Si": [1.83, 1.94, 2.1, 2.16], "Pt": [2.15]}, "bader_charge_e": -1.95, "largest_move_of_a_film_atom_Å": 0.63, "strain_energy_of_the_film_without_its_guests_on_the_structures_mesh_eV": 2.34, "wavenumbers_cm-1": "515 733", "it_and_its_neighbours_Å": "C 0.00 0.00 -2.72; Si -1.65 0.79 -2.66; Si 0.94 -1.69 -2.91; Si 0.11 -0.16 -0.63; Pt 1.17 0.52 -4.45; Si 1.46 1.41 -1.96"}, "minima_on_its_two_sides_in_rev-vdW-DF2": {"outer": {"is": "shallow", "depth_Å": 1.86, "eV_against_the_top_on_the_structures_mesh": -0.82}, "inner": {"is": "shallow", "depth_Å": 1.86, "eV_against_the_top_on_the_structures_mesh": -0.29}}}}, "notes_on_the_results": {"doubts": ["The shallow state has one of the film's atoms 1.4 Å off its site, so its energy includes that rearrangement."]}, "run_times": ["rev-vdW-DF2 single points on a crystal at several volumes in VASP (8 atoms): 790 s on 16 vCPUs (AMD EPYC).", "RPBE single points on a crystal at several volumes in VASP (8 atoms): 208 s on 16 vCPUs (AMD EPYC).", "BEEF-vdW single points on a crystal at several volumes in VASP (8 atoms): 862 s on 16 vCPUs (AMD EPYC).", "r²SCAN+rVV10 single points on a crystal at several volumes in VASP (8 atoms): 845 s on 16 vCPUs (AMD EPYC).", "a search with the learned potential PET-MAD, 6 runs (64 to 65 atoms): 18 to 2,951 s each on 16 vCPUs (AMD EPYC, Intel Xeon).", "rev-vdW-DF2 relaxation of a slab in VASP, with the learned potential PET-MAD choosing the steps, 16 runs (64 to 65 atoms): 340 to 1,828 s each on 16 vCPUs (AMD EPYC, Intel Xeon).", "rev-vdW-DF2 single point on a slab in VASP, with Bader's charges by critic2, 7 runs (64 to 65 atoms): 338 to 710 s each on 16 vCPUs (AMD EPYC, Intel Xeon).", "RPBE, BEEF-vdW and r²SCAN+rVV10 single points on a slab in VASP, 6 runs (64 to 65 atoms): 1,931 to 5,496 s each on 16 vCPUs (AMD EPYC, Intel Xeon).", "rev-vdW-DF2 test for spin in VASP (64 atoms): 1,245 s on 16 vCPUs (AMD EPYC).", "rev-vdW-DF2 test for spin, force constants of a guest, and single point without it in VASP, 5 runs (65 atoms): 3,021 to 6,401 s each on 16 vCPUs (AMD EPYC, Intel Xeon).", "rev-vdW-DF2 search for a saddle in VASP, with the learned potential PET-MAD choosing the steps, 9 runs (65 atoms): 1,283 to 2,315 s each on 16 vCPUs (AMD EPYC, Intel Xeon).", "rev-vdW-DF2 relaxations from a saddle's two sides in VASP, with the learned potential PET-MAD choosing the steps, 2 runs (65 atoms): 2,984 to 4,012 s each on 16 vCPUs (AMD EPYC).", "rev-vdW-DF2 band between two minima in VASP, with the learned potential PET-MAD choosing the steps (65 atoms): 12,453 s on 32 vCPUs (AMD EPYC).", "rev-vdW-DF2 relaxation of a molecule, and its single points in four functionals, in VASP, 2 runs (2 to 5 atoms): 132 to 153 s each on 16 vCPUs (AMD EPYC)."]}